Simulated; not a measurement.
{"formula": "CuPd2F6", "space_group": "C2/c", "property": "effective masses", "method": {"name": "r²SCAN+rVV10 without spin–orbit coupling or phonons, as the bare bands' conductivity masses, averaged over each edge's carriers at 300 K", "program": "The DFT code and BoltzTraP2 26.3.1"}, "notes": ["A carrier's mass is the harmonic mean over directions.", "The distance to the next band is the least at one k-point, among the states within 0.1 eV of the edge.", "The moments are held in their order, which a real crystal may have lost at 300 K. Another order, even of nearly the same energy, can halve or double a heavy mass.", "Coordinates of k are in the reciprocal axes of the conventional cell.", "The remaining notes are on the crystal's structure and ground state.", "Without a U, the gap in r²SCAN+rVV10 of a compound with moments on an open d shell can be several times too narrow.", "r²SCAN+rVV10 can choose the wrong magnetic order, or give one to a crystal that really has none."], "caution": "Some of these results are doubtful; see the notes after them.", "values": {"electron_mass_mₑ": 18, "electron_masses_by_direction_mₑ": {"at 2° from the normal to the ab plane": 9.9, "along b": 25, "at 2° from a": 33}, "electron_density_of_states_mass_mₑ": 14, "effective_density_of_conduction_states_at_300_K_per_cm3": 1.4e+21, "conduction_bottom_at": "near k = (0.48, 0, −0.37)", "distance_to_the_next_conduction_band_of_its_spin_eV": 0.46, "hole_mass_mₑ": 5.1, "hole_masses_by_direction_mₑ": {"along b": 2.7, "at 9° from c": 5.5, "at 9° from the normal to the bc plane": 21}, "hole_density_of_states_mass_mₑ": 5.4, "effective_density_of_valence_states_at_300_K_per_cm3": 3.1e+20, "valence_top_at": "zone-boundary point k = (1, 0, 0)", "distance_to_the_next_valence_band_of_its_spin_eV": 0.08}, "structure": {"cell": {"a": 10.39, "b": 8.506, "c": 5.84, "beta": 110.55}, "sites": [["Cu", "4e", 0, -0.0049, 0.25], ["Pd", "8f", 0.2346, 0.4148, 0.7575], ["F", "8f", 0.1178, 0.4966, 0.9379], ["F", "8f", 0.126, 0.1609, 0.9268], ["F", "8f", 0.132, 0.1526, 0.4]], "relaxed_in": "r²SCAN+rVV10", "starting_structure": "a calculated one from the Alexandria database"}, "ground_state": {"method": "r²SCAN+rVV10", "program": "dft", "energy_above_hull_meV_per_atom": 163, "magnetic_order": "antiferromagnetic", "kind_of_order_is_decided_in_this_method": false}, "notes_on_the_results": {"notes": ["The gap of these bands, 0.73 eV, is well under HSE06's, 2.81, but HSE06 can overstate the gaps of such compounds, so either may be the nearer.", "The remaining notes are on the crystal's structure and ground state.", "The magnetic order is undecided, since the lowest states are too close to rank with confidence.", "The gap depends on the order: in r²SCAN+rVV10 and on the same k-points, another state, with a net moment of 1.0 μB per formula unit, has a gap that is 0.15 eV narrower."], "on_the_method": {"known_error": "We have no test on magnets or on bands as narrow as its electrons' and holes', whose masses depend strongly on the functional, and whose real carriers often hop as small polarons."}}, "run_times": {"this_property": ["r²SCAN+rVV10 single point with band energies, 5 runs (18 atoms, 175 k-points, spin-polarised): from 31 s (bands at 1 k-point) to 80 s (bands at 320 k-points) on 16 vCPUs (AMD EPYC), summing to 5.0 min.", "BoltzTraP2, band interpolation and Boltzmann transport (18 atoms, 12 bands, 331 irreducible k-points): 6 s on 4 vCPUs (AMD EPYC).", "Together these used 81 vCPU-minutes."]}}